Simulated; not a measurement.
{"formula": "PbTc2O6", "space_group": "R-3m", "property": "electric field gradients and quadrupole couplings", "method": {"name": "r²SCAN", "program": "dft", "known_error": "In our tests on 74 crystals, none a known magnet or with a U, 83 quadrupole couplings lay typically 10% from the measured ones, but small ones can be far off, and in four salts with nearly degenerate d orbitals Fe's Mössbauer splittings were mostly 1.6 to 3 times too large."}, "notes": ["The gradients are for atoms at rest. Vzz is the tensor's principal value of largest size. A coupling is the size of eQVzz/h, for the isotope's tabulated quadrupole moment Q (Stone, IAEA, INDC(NDS)-0833, 2021). A site's number counts its element's sites in the structure's order.", "Spin–orbit coupling is left out, which can move the gradients at and beside Pb. In our tests it moved some heavy elements' by next to nothing, and Bi's in Bi₂Se₃ by over half.", "We haven't compared a gradient at Pb1 and Pb2 with measurement, so the known error doesn't cover it.", "The gradients are those of the magnetic state, whose order, uneven filling of the orbitals or slight distortion can give a site a gradient or an asymmetry that the structure's symmetry forbids. Where it makes a site's atoms differ, the largest is given. An NQR line leaves out the hyperfine field of that order, which would split it.", "The remaining notes are on the crystal's structure and ground state.", "Without a U, r²SCAN can turn an insulating oxide or halide with moments into a metal.", "r²SCAN can give a metal moments that are too large, or that the real one lacks, and can choose the wrong order."], "structure": {"cell": {"a": 10.37, "c": 11.059}, "sites": [["Pb", "3a", 0, 0, 0], ["Pb", "6c", 0, 0, 0.3293], ["Tc", "18g", 0.3495, 0, 0.5], ["O", "18f", 0.2908, 0, 0], ["O", "18h", 0.0954, 0.9046, 0.811], ["O", "18h", 0.1511, 0.8489, 0.4747]], "relaxed_in": "r²SCAN", "starting_structure": "a guess, made by putting other elements into another crystal's structure, and relaxing or resizing it with learned potentials"}, "values": {"sites": {"Pb1": {"Vzz_1e21_V_per_m2": -19.2, "asymmetry": 0.0}, "Pb2": {"Vzz_1e21_V_per_m2": -30.8, "asymmetry": 0.0}, "Tc": {"Vzz_1e21_V_per_m2": 2.01, "asymmetry": 0.12, "isotope": "99Tc", "quadrupole_coupling_size_MHz": 6.26, "highest_NQR_line_MHz": 1.04}, "O1": {"Vzz_1e21_V_per_m2": 3.02, "asymmetry": 0.07, "Vzz_axis": "along c (towards a neighbouring Tc)", "isotope": "17O", "quadrupole_coupling_size_MHz": 1.87, "highest_NQR_line_MHz": 0.561}, "O2": {"Vzz_1e21_V_per_m2": -3.15, "asymmetry": 0.2, "Vzz_axis": "at 81° to its shortest bond (to Tc)", "isotope": "17O", "quadrupole_coupling_size_MHz": 1.95, "highest_NQR_line_MHz": 0.581}, "O3": {"Vzz_1e21_V_per_m2": 4.36, "asymmetry": 0.38, "Vzz_axis": "at right angles to c", "isotope": "17O", "quadrupole_coupling_size_MHz": 2.7, "highest_NQR_line_MHz": 0.788}}}, "ground_state": {"method": "r²SCAN", "program": "dft", "energy_above_hull_meV_per_atom": 10, "magnetic_order": "antiferromagnetic"}, "notes_on_the_results": {"notes": ["By Löwdin's projections, O1's p orbital along the axis of Vzz holds 1.55 electrons, and the two across it 1.64 each on average; O2's p orbital along the axis of Vzz holds 1.70 electrons, and the two across it 1.63 each on average; O3's p orbital along the axis of Vzz holds 1.53 electrons, and the two across it 1.66 each on average. These counts move charge from anions to cations, so they compare only between sites with like neighbours, and to about 0.03 electron. In our tests an imbalance of under 0.2 electron followed the gradient poorly.", "At Pb1, Pb2 and Tc, a coarser mesh of k-points may change the gradient by up to a quarter, or by 0.04 × 10²¹ V/m² where it is small."]}, "run_times": {"this_property": ["r²SCAN single point with electric field gradients, 2 runs (27 atoms, spin-polarised): 93 s (160 k-points) and 1.9 min (275 k-points) on 16 vCPUs (Intel Xeon).", "r²SCAN single point (27 atoms, 275 k-points, spin-polarised): 2.2 min on 16 vCPUs (Intel Xeon).", "Together these used 90 vCPU-minutes."]}}